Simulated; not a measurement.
{"formula": "MgCd3O4", "space_group": "Cmmm", "property": "electronic permittivity and Born charges", "method": {"name": "HSE06 perturbation theory, with the ions held, on the structure from r²SCAN", "program": "dft", "known_error": "In our tests of HSE06 on 19 crystals without moments, the electronic permittivity was typically 2% from the measured one, and at worst 35% too low."}, "notes": ["The indices and the reflectance, at normal incidence, hold well below the gap and above the vibrations, and the polarisability is by Clausius and Mossotti's relation. A single permittivity is a mean over directions, and the single index and the reflectance follow from the mean electronic permittivity. The principal indices are listed lowest first, and the birefringence is their spread.", "Tensors have x along a and y in the plane of a and b, and a Born tensor is that of the atom at its site's listed position, with a row for each direction of the field. An element's sites are numbered in the structure's order.", "The structure's stability wasn't tested in HSE06.", "The remaining notes are on the crystal's structure and ground state.", "The gap of an oxide of Zn, Cd, In or tetravalent Sn in r²SCAN is often half the real one."], "caution": "Some of these results are doubtful; see the notes after them.", "values": {"electronic_permittivity": 4.57, "refractive_index": 2.14, "principal_refractive_indices": [2.135, 2.136, 2.145], "birefringence": 0.01, "reflectance_below_the_gap": 0.132, "electronic_polarisability_Å3_per_formula_unit": 12.7, "electronic_permittivity_tensor": [[4.6, 0, 0], [0, 4.56, 0], [0, 0, 4.56]], "born_charges_e": [{"site": "Mg", "mean": 2.3, "tensor": [[2.39, 0, 0], [0, 2.32, 0], [0, 0, 2.19]]}, {"site": "Cd1", "mean": 2.35, "tensor": [[2.25, 0, 0], [0, 2.35, 0], [0, 0, 2.44]]}, {"site": "Cd2", "mean": 2.42, "tensor": [[2.43, -0.12, 0], [-0.12, 2.4, 0], [0, 0, 2.43]]}, {"site": "O1", "mean": -2.34, "tensor": [[-2.27, 0, 0], [0, -2.47, 0], [0, 0, -2.29]]}, {"site": "O2", "mean": -2.4, "tensor": [[-2.49, 0, 0], [0, -2.27, 0], [0, 0, -2.46]]}]}, "structure": {"cell": {"a": 6.524, "b": 9.219, "c": 3.245}, "sites": [["Mg", "2a", 0, 0, 0], ["Cd", "2b", 0.5, 0, 0], ["Cd", "4f", 0.25, 0.25, 0.5], ["O", "4h", 0.2318, 0, 0.5], ["O", "4i", 0, 0.237, 0]], "relaxed_in": "r²SCAN", "starting_structure": "a guess, made by putting other elements into another crystal's structure, and relaxing or resizing it with learned potentials"}, "ground_state": {"method": "r²SCAN", "program": "dft", "energy_above_hull_meV_per_atom": 61, "magnetic_order": "none"}, "notes_on_the_results": {"notes": ["Those differ slightly, which adds to the error of any difference between the runs, and can by itself fail a check.", "The field's first k-mesh was too coarse, so HSE06's response is from a finer one.", "Where the gap without exact exchange is narrow or closed, as it is here, HSE06's electronic permittivity can be far off.", "The remaining notes are on the crystal's structure and ground state.", "Learned potentials relaxed some other structures of this formula and put them higher, and DFT didn't calculate them, so one may still be lower."]}, "run_times": {"this_property": ["HSE06 single point (8 atoms, 105 k-points): 6 s on 16 vCPUs (AMD EPYC).", "HSE06 DFPT permittivity and Born charges with their ground state (8 atoms, 105 k-points): 6.2 min on 16 vCPUs (AMD EPYC).", "HSE06 DFPT permittivity and Born charges with their ground state (8 atoms, 324 k-points, further k-points of its own for the field's response): 2.8 min on 32 vCPUs (Intel Xeon).", "Together these used 3.2 vCPU-hours."]}}